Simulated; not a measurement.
{"formula": "Sr2ScSbO6", "space_group": "P2_1/c", "property": "point defect", "of": {"defect": "O vacancy", "site": ["O", "4e", 0.3098, 0.2333, 0.0297]}, "method": {"name": "r²SCAN supercell at one k-point, searched from several starting structures in PBEsol, corrected for its size, and set against HSE06's band edges", "program": "VASP 6.6.1, with our DFT code for the band edges and the permittivity, and pydefect 0.10.1 for the correction", "known_error": "Seven anion vacancies' levels were 0.6 eV from measured ones on average; formation energies were 0.5 eV off for Schottky and Frenkel pairs, nearly all in halides, and a like calculation of neutral oxygen vacancies was 0.8 eV off."}, "notes": ["Charges from +2 to 0 were calculated, in a supercell of 80 atoms whose images lie 11.4 Å apart. There, at one mean-value k-point, away from Γ, VASP relaxed nine defect structures with PBEsol, and then, with r²SCAN, the best at each charge that the defect held. A relaxation stops, often at its first step in the second functional, once it is predicted to gain under 4 meV more in the first or 8 meV in the second, and that gain is counted. One that runs out of steps may have up to 50 meV left. The size correction (after Kumagai and Oba) uses a static permittivity of 18 to 21 by axis. Of three sites it is on the one that is lowest at a charge of +2, by 0.01 and 0.01 eV in PBEsol. Its other charges were started only there, and on another site its levels may differ.", "The remaining notes are on the crystal's structure and ground state.", "The gap in r²SCAN is typically 20 to 30% too narrow, by our tests."], "caution": "Some of these results are doubtful; see the notes after them.", "structure": {"cell": {"a": 5.7, "b": 5.689, "c": 9.848, "beta": 125.3}, "sites": [["Sr", "4e", 0.254, 0.0167, 0.7503], ["Sc", "2a", 0, 0, 0], ["Sb", "2d", 0.5, 0, 0.5], ["O", "4e", 0.2001, 0.0074, 0.2568], ["O", "4e", 0.2641, 0.7212, 0.0296], ["O", "4e", 0.3098, 0.2333, 0.0297]], "relaxed_in": "r²SCAN", "starting_structure": "a calculated one from the Materials Project"}, "values": {"host_band_gap_eV": 5.71, "stable_charges": [2, 1, 0], "further_charges_may_be_stable": true, "transition_levels": [{"charges": "+2/+1", "above_valence_band_eV": 2.59, "below_conduction_band_eV": 3.11}, {"charges": "+1/0", "above_valence_band_eV": 2.63, "below_conduction_band_eV": 3.08}], "formation_energy_with_fermi_level_at_valence_band_top_eV": {"+2": -3.78, "+1": -1.19, "0": 1.44}, "formation_energy_with_fermi_level_in_mid_gap_eV": 1.44, "growth_for_these_energies": {"favours_the_defect": "most", "chemical_potentials_from_elements_at_0_K_eV": {"O": -3.18}, "in_equilibrium_with": ["elemental Sb", "solid SrSc₂O₄ from the Materials Project", "solid SrO from the Materials Project"]}, "opposite_growth": {"chemical_potentials_from_elements_at_0_K_eV": {"O": -1.1}, "in_equilibrium_with": ["O₂ gas at 1000 K and 1 bar"], "adds_to_formation_energy_eV": 2.08}, "unpaired_electrons": {"+2": 0, "+1": 1, "0": 0}, "capture_of_a_carrier": {"charge_before": 1, "captures": "electron", "zero_phonon_line_eV": 3.08, "relaxation_energy_eV": 1.3, "mean_phonon_energy_meV": 60, "huang_rhys_factor": 21.8, "classical_barrier_to_nonradiative_capture_eV": 0.61, "emission_peak_if_radiative_eV": 1.78, "emission_width_at_300_K_eV": 0.72}}, "ground_state": {"method": "r²SCAN", "program": "our DFT code", "energy_above_hull_meV_per_atom": 0, "magnetic_order": "none"}, "notes_on_the_results": {"notes": ["Aligned by the mean electrostatic potential, HSE06's valence-band top lies 0.79 eV below r²SCAN's, and its conduction-band bottom 0.44 eV above r²SCAN's, whose gap is 4.47 eV with the supercell's settings. These values leave out spin–orbit coupling, which hardly changes the ground state's gap. Unless it is said below, a deep level stays put while those edges move, so its depth changes by that edge's shift.", "At a charge of +2, its nearest Sb (at first 1.98 Å away) moves about 0.15 Å outwards, and its nearest Sc (at first 2.09 Å away) moves about 0.2 Å outwards. At a charge of +1, with one unpaired electron and 82% of the atoms' spin on one Sb and four O, its nearest Sb (at first 1.98 Å away) moves by under 0.05 Å on average, and its nearest Sc (at first 2.09 Å away) moves about 0.15 Å outwards. At a charge of 0, its nearest Sb (at first 1.98 Å away) moves about 0.2 Å inwards, and its nearest Sc (at first 2.09 Å away) moves about 0.1 Å outwards.", "At a charge of +1 the defect can capture an electron from the conduction-band bottom, which frees 3.08 eV. The atoms then move, by 2.9 amu^½ Å in mass-weighted distance, and give 1.30 eV to phonons, so the emission peaks at 1.78 eV. Of that relaxation, 0.38 eV is the correction for the cell's size, mostly for the ions' polarisation beyond it. The motion and its forces are only those within the cell. By the forces that set off that motion, the phonons' mean energy is 60 meV, and so the Huang–Rhys factor is 22. That makes the band 0.65 eV wide at half its height in the cold, and 0.72 eV at 300 K. The two states' parabolas cross 0.61 eV up, which is the classical barrier to capture without light. Any error in HSE06's gap passes into these energies. Stiff modes rule the phonons' mean energy, so the Huang–Rhys factor is a lower bound. The electron is taken from its band's edge, though by this method it first traps itself in this crystal, by 0.66 eV, which would lower the zero-phonon line by as much. In our tests in GaN, this method's emission peaks were 0.15 to 0.9 eV too low.", "No run was made at a negative charge, since the search stops where PBEsol shows no level of the defect's own for more electrons, so such a state isn't ruled out.", "O₂ is taken as no richer than at 1000 K and 1 bar, and all else is at 0 K. With the Fermi level less than 1.89 eV above the valence-band top its energy is below zero, so it would form until it had pushed the Fermi level back.", "The charge +1 is stable by only 0.02 eV, which is within this method's error, so it may not be stable at all. HSE06 often makes so wide a gap too narrow, by a few tenths of an eV or, in the widest, by over 2 eV, so levels may lie further from one edge or both than is given, and one just inside the true gap may be missed. The edges' error also passes into the formation energies of charged states, and of those with a shallow or localised carrier."]}, "run_times": {"this_property": ["Our DFT code, r²SCAN single point (20 atoms, 36 k-points): 11 s on 4 vCPUs (Intel Xeon 6975P-C).", "Our DFT code, HSE06 single point with band energies (20 atoms, 24 k-points, bands at 3 k-points): 95 s on 16 vCPUs (Intel Xeon).", "Our DFT code, r²SCAN single point with band energies (20 atoms, 80 k-points, bands at 4 k-points): 30 s on 4 vCPUs (Intel Xeon).", "Our DFT code, r²SCAN DFPT Γ-point phonons, permittivity and Born charges with their ground state (20 atoms, 36 k-points, further k-points of its own for the field's response): 43 s on 16 vCPUs (AMD EPYC).", "pydefect, finite-size charge corrections, 9 runs: 2 to 4 s each on 4 vCPUs (Intel Xeon), summing to 24 s.", "Its runs, timed or not, include those on the perfect crystal, and any on an element, but not those behind its hull of competing phases."]}}